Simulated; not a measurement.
{"formula": "SiAsTe3", "space_group": "R-3", "property": "shifts of the vibrations at Γ with pressure", "method": {"name": "harmonic modes at Γ, from force constants by displacements in r²SCAN+rVV10, in cells with 2% less and more volume, with the shape and atoms relaxed", "program": "The DFT code, with our own scripts for the modes and their slopes", "known_error": "In our tests on 14 insulators without moments, half of 62 measured slopes, all under 10 cm⁻¹ per GPa, were met within 0.4, and nine in ten within 1.1."}, "notes": ["A Grüneisen parameter is −d ln ν/d ln V, and a slope is that times the frequency over the bulk modulus, both at zero pressure and 0 K.", "In our tests, two codes' Grüneisen parameters differed by up to 0.15 for lines above 170 cm⁻¹, and mostly by up to 0.4 for those from 90 to 150, and none under 90 was compared. For a line near 90 cm⁻¹ that pressure softens fast, they were −5.9 and −4.4.", "Polar modes are taken at their transverse frequencies.", "The values leave out spin–orbit coupling.", "The remaining notes are on the crystal's structure and ground state.", "Without spin–orbit coupling, a narrow gap in r²SCAN+rVV10 of a compound of Sb, Te, Hg or Tl can be too wide as well as too narrow.", "With spin–orbit coupling a gap in r²SCAN+rVV10 is usually too narrow, so it needn't be nearer the real one than the gap without."], "values": {"highest_mode_slope_cm-1_per_GPa": 3.4, "highest_mode_gruneisen_parameter": 0.16, "least_gruneisen_parameter_of_modes_from_50_cm-1": 0.1, "modes": [{"frequency_cm-1": 53, "symmetry": "Ag", "allowed_in": "Raman", "gruneisen_parameter": 1.9, "slope_cm-1_per_GPa": 4.2, "kinetic_energy_and_motion": "As 79%, Te 21%; stretches As–Te"}, {"frequency_cm-1": 65, "symmetry": "Ag", "allowed_in": "Raman", "gruneisen_parameter": 5.0, "slope_cm-1_per_GPa": 13.8, "kinetic_energy_and_motion": "Te 81%, As 19%; turns Si₂Te₆ groups"}, {"frequency_cm-1": 70, "symmetry": "Eu", "allowed_in": "infrared", "gruneisen_parameter": 1.6, "slope_cm-1_per_GPa": 4.6, "kinetic_energy_and_motion": "Te 84%; bends Si₂Te₆ groups"}, {"frequency_cm-1": 77, "symmetry": "Eg", "allowed_in": "Raman", "gruneisen_parameter": 0.8, "slope_cm-1_per_GPa": 2.7, "kinetic_energy_and_motion": "Te 98%; bends Si₂Te₆ groups"}, {"frequency_cm-1": 86, "symmetry": "Eg", "allowed_in": "Raman", "gruneisen_parameter": 0.5, "slope_cm-1_per_GPa": 1.8, "kinetic_energy_and_motion": "Te 91%; turns Si₂Te₆ groups"}, {"frequency_cm-1": 87, "symmetry": "Au", "allowed_in": "infrared", "gruneisen_parameter": 0.1, "slope_cm-1_per_GPa": 0.2, "kinetic_energy_and_motion": "Te 59%, Si 28%; bends Si₂Te₆ groups"}, {"frequency_cm-1": 92, "symmetry": "Eu", "allowed_in": "infrared", "gruneisen_parameter": 0.2, "slope_cm-1_per_GPa": 0.9, "kinetic_energy_and_motion": "Te 61%, As 35%; bends Si₂Te₆ groups"}, {"frequency_cm-1": 97, "symmetry": "Au", "allowed_in": "infrared", "gruneisen_parameter": 0.5, "slope_cm-1_per_GPa": 2.2, "kinetic_energy_and_motion": "Te 99%; bends Si₂Te₆ groups"}, {"frequency_cm-1": 108, "symmetry": "Eg", "allowed_in": "Raman", "gruneisen_parameter": 0.3, "slope_cm-1_per_GPa": 1.4, "kinetic_energy_and_motion": "Te 95%; bends Si₂Te₆ groups"}, {"frequency_cm-1": 114, "symmetry": "Ag", "allowed_in": "Raman", "gruneisen_parameter": 0.7, "slope_cm-1_per_GPa": 3.4, "kinetic_energy_and_motion": "Te 98%; bends Si₂Te₆ groups"}, {"frequency_cm-1": 116, "symmetry": "Eu", "allowed_in": "infrared", "gruneisen_parameter": 0.4, "slope_cm-1_per_GPa": 2.0, "kinetic_energy_and_motion": "Te 64%, As 36%; bends Si₂Te₆ groups"}, {"frequency_cm-1": 130, "symmetry": "Eg", "allowed_in": "Raman", "gruneisen_parameter": 0.7, "slope_cm-1_per_GPa": 4.0, "kinetic_energy_and_motion": "As 93%; stretches As–Te"}, {"frequency_cm-1": 142, "symmetry": "Ag", "allowed_in": "Raman", "gruneisen_parameter": 0.3, "slope_cm-1_per_GPa": 1.8, "kinetic_energy_and_motion": "Te 99%; stretches Si–Te symmetrically"}, {"frequency_cm-1": 167, "symmetry": "Au", "allowed_in": "infrared", "gruneisen_parameter": 0.4, "slope_cm-1_per_GPa": 2.5, "kinetic_energy_and_motion": "As 50%, Te 39%; stretches As–Te"}, {"frequency_cm-1": 238, "symmetry": "Au", "allowed_in": "infrared", "gruneisen_parameter": 0.15, "slope_cm-1_per_GPa": 1.5, "kinetic_energy_and_motion": "Si 55%, Te 24%, As 21%; stretches Si–Te symmetrically"}, {"frequency_cm-1": 344, "symmetry": "Eg", "allowed_in": "Raman", "gruneisen_parameter": 0.22, "slope_cm-1_per_GPa": 3.2, "kinetic_energy_and_motion": "Si 89%; stretches Si–Te antisymmetrically"}, {"frequency_cm-1": 349, "symmetry": "Eu", "allowed_in": "infrared", "gruneisen_parameter": 0.21, "slope_cm-1_per_GPa": 3.1, "kinetic_energy_and_motion": "Si 88%; stretches Si–Te antisymmetrically"}, {"frequency_cm-1": 510, "symmetry": "Ag", "allowed_in": "Raman", "gruneisen_parameter": 0.16, "slope_cm-1_per_GPa": 3.4, "kinetic_energy_and_motion": "Si 99%; stretches Si–Si"}], "bulk_modulus_GPa": 24, "percent_change_of_axes_for_1_percent_of_volume": {"a": 0.14, "c": 0.72}}, "structure": {"cell": {"a": 6.964, "c": 21.235}, "sites": [["Si", "6c", 0, 0, 0.0537], ["As", "6c", 0, 0, 0.3317], ["Te", "18f", 0.0026, 0.3488, 0.9127]], "relaxed_in": "r²SCAN+rVV10", "starting_structure": "a guess, made by putting other elements into another crystal's structure, and relaxing or resizing it with learned potentials"}, "ground_state": {"method": "r²SCAN+rVV10", "program": "dft", "energy_above_hull_meV_per_atom": 2, "magnetic_order": "none"}, "notes_on_the_results": {"notes": ["A separate calculation of its harmonic spectrum, by frozen waves, found no imaginary mode at its own wavevectors."]}, "run_times": {"this_property": ["r²SCAN+rVV10 relaxation in a fixed cell, 5 runs (10 atoms, 162 k-points): from 10 s (3 steps) to 18 s (5 steps) on 16 vCPUs (AMD EPYC), summing to 65 s.", "r²SCAN+rVV10 finite-difference Γ-point phonons with their ground state, 4 runs (10 atoms): from 88 s (98 k-points) to 4.4 min (7×7×7 k-mesh) on 16 vCPUs (AMD EPYC), summing to 13 min.", "Together these used 3.7 vCPU-hours."]}}